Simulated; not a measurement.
{"property": "core-level binding energies and their shifts (XPS)", "surface": "bare Rh(111)", "species": "AsH3 (arsine), adsorbed whole. Its As is bonded to 1 Rh of the surface.", "structure_from": "r²SCAN+rVV10 in our DFT code relaxed it, after a search with a learned potential. It's the lowest structure found in which the adsorbate stays whole, but the search also met a lower product of a reaction. In that functional it lies at -1.50 eV from the clean slab and the free adsorbate.", "series": ["Core levels after adsorption of the hydrides of Ge, As, Se and Br on bare Rh(111), changing the element", "Core levels after adsorption of the hydrides of group 15 on bare Rh(111), changing the element", "Core levels after adsorption of the compounds MH3 on bare Rh(111), changing the central atom M", "Core levels after adsorption of AsH3 on the close-packed faces of bare metals, changing the metal"], "slab": "The slab was cut from the bulk crystal, with 4 atomic layers. The lowest 2 are held at the bulk's places. Here its cell has 64 Rh, As and 3 H in all, on 0.99 nm², which makes 1.01 of the added species per nm².", "definition": "A binding energy is the energy that takes one electron out of that atom's core shell, with the other electrons relaxed and the nuclei held, as in the main line of an X-ray photoelectron spectrum (XPS). It counts from the Fermi level. For a shift from a gas, the clean face's work function is added. A shift is this line less the other, so that a positive one is a higher binding energy. Its initial-state part is the change in the depth of the shell's Kohn–Sham level without a hole, and its final-state part is the rest, which is negative where the hole is better screened. Satellites, multiplets and vibrations are left out.", "method": "Plane-wave PAW DFT in VASP 6.6.1, in r²SCAN, RPBE and PBEsol, all on that one structure, with a cutoff of 450 eV, real-space projectors, Gaussian smearing of 0.15 eV, a Γ-centred 3×3 mesh, and the Coulomb kernel cut off across the vacuum. The PAW files are Rh, As_GW and H. Each energy is the difference of two self-consistent total energies, with and without the hole (ΔSCF). The hole is spherical and has no spin, and the rest of the core is frozen. The runs have no spin. The electron goes to the Fermi level. Our own classical correction, for a charge and its mirror image with the calculated dipole, takes out the repulsion of the hole's periodic images. Charges are Bader's, from critic2, and count the hole's own. They're only a rough guide to a shift, since a hole makes its atom's basin swell, and the border between two atoms of one element moves easily. So a species' gain of Bader electrons overstates what the hole draws from the slab, most of all where its atom is bonded to the surface. A bond here is a distance within about 0.4 Å of the sum of two covalent radii.", "scale": "The calculation gives only differences, so each functional is made to match one measured line of each element, which no shift depends on: As 3d5/2 at 41.7 eV from the Fermi level in arsenic (as given by the X-Ray Data Booklet); Rh 3d5/2 at 307.2 eV from the Fermi level in rhodium (as given by the X-Ray Data Booklet).", "known_errors": "Our lab check was on faces of metals, clean and with atoms or small molecules. r²SCAN missed 19 measured shifts of the substrate's own top atoms by 0.07 eV on average, or 20% of their mean size (RPBE by 0.06 eV and PBEsol by 0.06 eV), and by 0.1 at most, and had the right sign in 15 of the 15 of 0.2 eV or more. It missed 34 binding energies by 0.20 eV on average, or 0.05% (RPBE by 0.26 eV and PBEsol by 0.27 eV), and by 0.7 at most. In a change of those from one species or surface to another it missed by 0.29 eV, or 23% of the changes' mean size. That met our own marks. It had no case like this one, with such a species on this sort of substrate, so these values' errors may be larger. The scale of As is set in a metallic crystal, and carries over to other materials less well. On such scales r²SCAN's binding energies of gases were off from measurements by -0.1 to +0.1 eV for Sn, -1.2 to -0.3 eV for Ti, -1.1 to -0.3 eV for Cr, +0.3 to +0.4 eV for Fe and +0.2 to +0.9 eV for Co (at most 0.3%), and no other element was tested. A distance between such a line and another element's has that error too, and shifts between like compounds should be surer. On the molecules by which we chose the PAW files, r²SCAN's shifts differed on average from those of all-electron PySCF, whose whole core relaxes, by 0.07 eV for As (3%; 3 molecules; 0.03 eV in the final-state part alone). No all-electron calculation has tested the frozen core of Rh. In tests on Al, Cu or Ru, a line moved by 0.02 eV on average and 0.07 at most with the holes twice as far apart, at the same coverage (6 holes, in PBEsol); by 0.01 eV on average and 0.02 at most with a finer k-mesh (6 holes, in PBEsol); by 0.04 eV on average and 0.14 at most with a cutoff of 600 eV and exact projectors (6 holes, in r²SCAN). At the top of a tall species the holes' distance moved one by 0.11 eV. No thicker slab of a metal was tested. No shift of a surface species from a free molecule was checked against measurements, and such a one also has the error of the face's vacuum level. The lines are for this coverage, and include the field of the species in the other cells. In three PBEsol tests outside metals, a quarter of the coverage moved a line by 0.14 to 0.37 eV, or 14 to 27% of the species' change to the vacuum level. A line also depends on its structure: bonds 0.02 Å shorter moved one molecule's Hf 4f by 0.22 eV.", "substrate": {"about": "Its own lines are of a hole in a supercell of 64 atoms of the bulk crystal, at the slab's calculated lattice. The scales' crystals have lattices of their own, so even a pure metal's line can differ a little from the one that sets its scale.", "binding_energy_eV": {"Rh 3d5/2": {"r²SCAN": 307.22, "RPBE": 307.22, "PBEsol": 307.22}}, "clean_face's_work_function_eV": {"r²SCAN": 5.14, "RPBE": 4.97, "PBEsol": 5.29}, "work_function_with_the_species_in_r²SCAN_eV": 4.45}, "lines": [{"line": "As 3d5/2", "atom": "As1", "which_is": "As in AsH3, bonded to 3 H, and to Rh of the surface", "atoms_like_it_with_itself": 1, "bond_lengths_ang": {"H": [1.51, 1.51, 1.51], "surface Rh": [2.34]}, "height_over_the_clean_face's_outermost_heavy_atom_ang": 2.4, "binding_energy_eV": {"r²SCAN": 42.52, "RPBE": 42.48, "PBEsol": 42.36}, "shifts": [{"from": "free AsH3's As bonded to 3 H", "eV": {"r²SCAN": -1.29, "RPBE": -1.47, "PBEsol": -1.25}, "initial-state_part_in_r²SCAN_eV": 1.95, "final-state_part_in_r²SCAN_eV": -3.24}], "in_r²SCAN": {"bader_charge_without_and_with_the_hole_e": [0.88, 0.52], "species'_gain_of_bader_electrons_with_the_hole": 0.76, "correction_for_the_hole's_images_already_included_eV": -0.02}}, {"line": "Rh 3d5/2", "atom": "Rh2", "which_is": "surface Rh bonded to 9 Rh, and to As of the species", "atoms_like_it_with_itself": 1, "bond_lengths_ang": {"Rh": "2.70 to 2.73", "species As": [2.34]}, "height_over_the_clean_face's_outermost_heavy_atom_ang": 0.1, "binding_energy_eV": {"r²SCAN": 307.2, "RPBE": 307.16, "PBEsol": 307.13}, "shifts": [{"from": "the substrate's own line", "eV": {"r²SCAN": -0.02, "RPBE": -0.06, "PBEsol": -0.08}, "initial-state_part_in_r²SCAN_eV": -0.26, "final-state_part_in_r²SCAN_eV": 0.24}], "in_r²SCAN": {"bader_charge_without_and_with_the_hole_e": [-0.13, -0.22], "correction_for_the_hole's_images_already_included_eV": 0.0}}], "agreement_of_the_functionals": {"shifts_whose_sign_they_agree_on": 1, "shifts_whose_sign_they_disagree_on": 0, "other_shifts_within_0.1_eV_of_zero_in_one_or_more": 1, "their_mean_span": "0.15 eV, or 22% of the shifts' mean size"}, "clean_face's_top_atoms'_binding_energies_in_r²SCAN_eV": ["Rh bonded to 9 Rh, 0.0 Å deep: 306.79", "Rh bonded to 12 Rh, 2.2 Å deep: 307.41"], "structure": {"about": "In Å, with z along the outward normal. The atoms with lines are numbered, and the rest of the species and the slab's nearest atoms follow.", "cell_ang": [[10.714, 0.0, 0.0], [-5.357, 9.279, 0.0], [0.0, 0.0, 20.0]], "atoms": ["As1 0.00 0.00 0.00", "Rh2 0.02 -0.01 -2.34", "H 1.31 -0.04 0.74", "H -0.63 1.16 0.72", "H -0.70 -1.11 0.73", "Rh -1.33 2.32 -2.45", "Rh 1.37 -2.35 -2.45", "Rh 2.72 -0.01 -2.46", "Rh 1.37 2.32 -2.46", "Rh -2.68 -0.01 -2.45", "Rh -1.33 -2.35 -2.46", "Rh -1.31 0.75 -4.59", "Rh 0.03 -1.55 -4.59", "Rh 1.36 0.75 -4.59"]}, "run_times": ["the ground state of a slab in VASP, in PBEsol and then RPBE and then r²SCAN (68 atoms): 1,971 s on 16 vCPUs (AMD EPYC).", "a core hole of a slab in VASP, in PBEsol and then RPBE and then r²SCAN, 2 runs (68 atoms): 1,988 to 2,800 s each on 16 vCPUs (AMD EPYC)."]}